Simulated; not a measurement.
{"formula": "BiAsTe3", "space_group": "P2_1/m", "property": "relaxed structure and formation energy", "method": {"name": "r²SCAN+rVV10", "program": "dft", "known_error": "On compounds with a large volume per atom in our tests, it missed measured formation enthalpies by 0.06 eV per atom and volumes by 1.7% on average. Its competing phases and elements may have used any of our builds. Put on one zero, their energies agreed within 0.13 meV per atom in nine of ten, but about one magnetic run in fifty ended in another state."}, "notes": ["A learned potential took the relaxation's first steps, and DFT finished it. No distortion of lower symmetry was looked for, except any that an order of spins or orbitals brings, so the crystal may be unstable against one.", "The values with spin–orbit coupling rest on a further run, with no atom moved. All the others leave it out. In our tests on four compounds of Pb, formation energies lay 0.12 eV per atom below measured enthalpies on average without the coupling, and 0.03 below with it.", "The hull is built from a list of measured and predicted phases of these elements, in the same method. Most of those were relaxed by a learned potential and then loosely by DFT, which in a few left the potential's cell as it was.", "Without spin–orbit coupling, which lowers free atoms of Tl, Pb, Bi and Po, the cohesive energy is too high.", "A label such as Te1 counts that element's sites, in the structure's order.", "The formation energy is relative to rhombohedral Bi, grey As and trigonal Te.", "Our list of phases has no other structure of this formula, so none was compared.", "Its two gaps alone don't show whether spin–orbit coupling has inverted the bands.", "Without spin–orbit coupling, the gap in r²SCAN+rVV10 of a compound of Pb, Bi or Po can be far wider than the real one, as it is in PbTe and Bi₂Te₃.", "With spin–orbit coupling a gap in r²SCAN+rVV10 is usually too narrow, unless the bands are inverted, so it needn't be nearer the real one than the gap without."], "caution": "Some of these results are doubtful; see the notes after them.", "values": {"formation_energy_eV_per_atom": -0.081, "energy_above_hull_meV_per_atom": 56, "cohesive_energy_eV_per_atom": 2.7, "band_gap_eV": 0.66, "gap_is_direct": false, "least_direct_gap_eV": 0.89, "density_g_per_cm3": 6.74, "volume_Å3_per_atom": 32.84, "magnetic_order": "none", "formation_energy_with_spin_orbit_eV_per_atom": -0.041, "band_gap_with_spin_orbit_eV": 0.28, "least_direct_gap_with_spin_orbit_eV": 0.45, "dimensions_of_bonding": 3, "is_polar": false, "nearest_neighbours_Å": {"As–Te": 2.75, "Bi–Te": 3.0}, "neighbours": {"Bi": "6 Te at 3.00 to 3.35 Å [BiTe₆ octahedron, uneven bonds, angles 78 to 98°]", "As": "6 Te at 2.75 to 3.11 Å", "Te1": "3 As (1 at 2.75 and 2 at 2.87 Å) and 1 Bi at 3.35 Å", "Te2": "3 Bi (1 at 3.00 and 2 at 3.06 Å)", "Te3": "3 As (2 at 2.97 and 1 at 3.11 Å) and 2 Bi at 3.23 Å"}, "lowest_mixture_of_other_formulas": [{"formula": "As2Te3", "space_group": "C2/m", "share_of_atoms": 0.5, "formation_energy_eV_per_atom": -0.007, "structure_is_from": "the Materials Project"}, {"formula": "Bi2Te3", "space_group": "R-3m", "share_of_atoms": 0.5, "formation_energy_eV_per_atom": -0.268, "structure_is_from": "the Materials Project"}], "energy_above_that_mixture_meV_per_atom": 56}, "structure": {"cell": {"a": 7.166, "b": 4.177, "c": 11.136, "beta": 99.86}, "sites": [["Bi", "2e", 0.1469, 0.25, 0.1446], ["As", "2e", 0.2701, 0.25, 0.4955], ["Te", "2e", 0.5454, 0.25, 0.3511], ["Te", "2e", 0.7371, 0.25, 0.0292], ["Te", "2e", 0.9538, 0.25, 0.6544]], "relaxed_in": "r²SCAN+rVV10", "before_relaxation": {"source": "a calculated one from the Alexandria database", "space_group": "P2_1/m", "cell": {"a": 7.307, "b": 4.235, "c": 11.334, "beta": 101.14}, "sites": [["Bi", "2e", 0.1382, 0.25, 0.1489], ["As", "2e", 0.2703, 0.25, 0.4968], ["Te", "2e", 0.5385, 0.25, 0.3532], ["Te", "2e", 0.7354, 0.25, 0.0156], ["Te", "2e", 0.9564, 0.25, 0.6507]]}}, "notes_on_the_results": {"notes": ["With a gap as narrow as this crystal's, r²SCAN+rVV10 can put the wrong valley lowest, as it does in Ge.", "Through their 3 As, Te1 and Te3 each share edges with 3 Te, and corners with 9 Te (Te–As–Te 88 to 179°). That count leaves out Bi.", "No moments survive from a start with parallel spins.", "The band gap is indirect, from a point near k = (0, 0.27, 0) to the zone-boundary point k = (0.5, 0, 0). The least direct gap lies at a point near k = (0.32, 0.09, 0.32). Here k is in the reciprocal axes of the conventional cell."]}, "run_times": {"relaxation_and_ground_state": ["The learned potential PET-MAD, first guess at the structure, which DFT may not use (10 atoms): 11 s on 4 vCPUs (AMD EPYC).", "r²SCAN+rVV10 single point, 2 runs (10 atoms): 7 s (36 k-points) and 14 s (30 k-points, spin-polarised) on 4 vCPUs.", "r²SCAN+rVV10 relaxation (10 atoms, 60 k-points, 9 steps): 30 s on 4 vCPUs (Intel Xeon 6975P-C).", "r²SCAN+rVV10 relaxation (10 atoms, 126 k-points, 5 steps): 4 s on one H100 GPU.", "r²SCAN+rVV10 single point with band energies (10 atoms, 72 k-points, bands at 149 k-points): 3 s on one H100 GPU.", "r²SCAN+rVV10 single point with band energies (10 atoms, 72 k-points, bands at 62 k-points): 11 s on 16 vCPUs (Intel Xeon).", "r²SCAN+rVV10 single point with band energies (10 atoms, 72 k-points, bands at 34 k-points): 15 s on 4 vCPUs (AMD EPYC 9R45).", "r²SCAN+rVV10+SOC single point with band energies (10 atoms, 36 k-points, bands at 15 k-points): 58 s on 4 vCPUs (Intel Xeon Platinum 8488C).", "r²SCAN+rVV10+SOC single point with band energies (10 atoms, 36 k-points, with a search for the band edges over many further k-points): 50 s on 16 vCPUs (Intel Xeon).", "Together these used 25 vCPU-minutes and 7 s of an H100."]}}